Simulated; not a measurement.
{"material": "amorphous SiO₂/largely crystalline HfO₂ with an oxide layer of 75% Nb and 25% Zr", "family": "dipole layers between amorphous silica and largely crystalline hafnia", "design": {"dopant": "Nb", "codopant": "Zr", "share": 25}, "added_cations_1e14_per_cm2": {"Nb": 5.44, "Zr": 1.81}, "method": "Learned potentials made this structure. NEP89 quenched the two films, and PET-MAD relaxed them, and then, with every mass set to 25 u, melted the middle of the stack at 5000 K, held it at 3200 K for 4.5 ps, cooled it to 1400 K in 9 ps and then to 100 K, and relaxed it. r²SCAN at 500 eV (PAW, Γ point, dipole correction) then relaxed it for up to 12 steps, towards 0.12 eV/Å. Atoms tagged 0 stayed where the potentials put them, and those tagged 2 moved as one body. The undoped stacks' and crystalline oxides' values were calculated beforehand in the DFT code, with the same PAW files. A threshold shift is the vacuum step of a blank, which is the same stack with a layer of HfO₂, less this stack's.", "check_against_measurements": "This method missed its check: for six elements, differences between mean shifts were 0.32 V off, where 0.25 was allowed and predicting no change gives 0.44. That supports a large change's direction, and not its size. The other quantities are unchecked. No measured shift was compared for Nb. No measured shift was compared for Zr.", "limits": "There is no silicon channel, gate metal or fixed charge, and the layer was put at the interface by hand. The potentials have no explicit long-range electrostatics. PET-MAD's energies favour large dipoles more than r²SCAN's do, so it probably exaggerates differences between layers. The slab's free faces can set its gap. The melt's height is fixed by an assumed volume for each oxide, which the added thickness mostly repeats.", "note": "This is one small glass. Its step scatters from glass to glass by 0.6 to 1.2 V, depending on the layer, so only the mean of many is a prediction. A state's shares are as the DFT code divides it among the atoms, and another division would give other shares.", "zero_of_the_shifts": "The blank only adds HfO₂ to HfO₂, which should shift nothing, yet its vacuum step lies 0.26 ± 0.05 V from that of the stack with no layer, for an unknown cause. So the zero of these shifts is unsure by about that much, and those from the blank were mostly more negative than the measured ones. This layer's mean shift is negative from the blank and positive from the stack with no layer, so the calculation doesn't show which way it moves a threshold.", "threshold_shift_of_all_cells_V": {"mean": -0.156, "standard_error": 0.06, "cells": 126, "mean_from_the_stack_with_no_layer": 0.112}, "r2SCAN": {"vacuum_step_hafnia_less_silica_eV": -1.277, "slab_gap_eV": 3.38, "highest_filled_state_shares": {"O": 0.96, "Si": 0.02, "Hf": 0.01, "Nb": 0.01, "Zr": 0.0}, "lowest_empty_state_shares": {"O": 0.32, "Si": 0.0, "Hf": 0.05, "Nb": 0.62, "Zr": 0.01}, "threshold_shift_V": -0.151, "largest_force_left_eV_per_angstrom": 0.098, "dopants": {"Nb": {"effective_coordination_number": 4.65, "oxygen_bond_angstrom": 1.929, "share_of_its_oxygens_on_Si": 0.3, "share_of_its_oxygens_on_Hf": 0.59}, "Zr": {"effective_coordination_number": 4.73, "oxygen_bond_angstrom": 2.04, "share_of_its_oxygens_on_Si": 0.2, "share_of_its_oxygens_on_Hf": 0.5}}, "Si_O_Si_bridges": 42, "oxygens_on_one_Si": 12, "O_O_bonds": 0}, "structure_from_the_learned_potentials": {"cell_angstrom": [10.5, 10.5, 30.0], "elements": "O Si Si Si O O O Si O O O Si Si O Si O Si Si Si O Si O O Si O O O Si Si O O O O O Si O O Si O O Si O O O O Si O O Si O O O O Si O Si O O O Si Si O O Si O O O O O O O O O O O O O O O Hf O O O Hf O O O Hf O O Hf O Hf O O O O Hf O O O Hf O O Hf O O Hf Hf Hf O O O Hf O Hf O O O O O Hf Hf Hf Hf O O O Hf Hf O O Hf O O O Hf Hf Hf O Hf O O O O O O O O O Nb O Zr O Nb Nb Nb O Zr O Nb O O O O O Nb O O O O", "tags": "001111000001101110010001101001100011101001111100110101001111100011011110122121111112121212212111211222211221211221212212121221111222122211212221111111111111111111111111111", "positions_angstrom": [[3.377, 3.662, 6.109], [4.443, 4.417, 7.093], [7.261, 6.802, 9.227], [6.409, 1.716, 11.384], [6.651, 6.057, 15.512], [0.348, 8.907, 12.145], [4.053, 10.207, 8.558], [3.452, 9.07, 7.555], [10.32, 10.194, 5.923], [0.429, 7.787, 7.206], [9.6, 4.135, 7.421], [1.972, 9.064, 12.45], [3.89, 10.08, 10.211], [0.727, 4.237, 5.466], [6.363, 4.721, 14.597], [7.092, 0.767, 10.169], [10.086, 8.475, 10.771], [1.226, 7.245, 8.554], [0.24, 4.218, 8.539], [7.736, 3.821, 14.457], [5.361, 7.169, 7.038], [0.87, 9.965, 8.378], [9.397, 2.346, 5.432], [7.074, 9.64, 10.36], [0.79, 1.537, 10.03], [4.699, 8.564, 6.651], [7.611, 2.506, 12.104], [9.644, 3.925, 5.834], [10.428, 0.563, 9.053], [5.669, 0.741, 12.478], [9.6, 9.997, 10.085], [4.219, 6.012, 6.97], [7.773, 5.666, 8.065], [6.551, 6.678, 6.046], [2.054, 2.001, 10.944], [5.398, 2.802, 10.687], [6.906, 6.074, 10.627], [0.819, 9.331, 6.878], [9.004, 4.663, 12.308], [2.749, 7.837, 8.393], [1.814, 3.294, 6.312], [7.778, 8.405, 9.5], [1.456, 2.175, 12.457], [2.083, 10.376, 13.411], [0.87, 5.704, 12.109], [5.692, 5.986, 11.727], [6.019, 4.172, 6.7], [0.948, 5.666, 8.651], [8.552, 3.355, 13.109], [5.392, 9.469, 10.575], [9.992, 1.498, 7.8], [10.375, 9.062, 18.379], [1.41, 1.772, 5.902], [4.218, 3.839, 10.225], [2.364, 9.515, 6.427], [7.235, 5.285, 6.556], [2.883, 9.153, 11.082], [2.699, 3.44, 10.637], [0.79, 7.961, 9.876], [10.018, 5.411, 11.298], [7.05, 7.647, 15.79], [4.112, 3.984, 8.618], [5.928, 7.349, 8.565], [10.37, 1.303, 6.218], [5.268, 7.475, 12.25], [10.109, 4.272, 10.058], [1.483, 3.366, 7.91], [3.336, 1.028, 10.688], [6.894, 8.372, 14.291], [9.369, 6.935, 10.93], [4.477, 5.264, 10.949], [8.346, 4.826, 5.439], [10.5, 6.691, 19.053], [3.423, 5.256, 22.75], [10.422, 0.005, 22.747], [3.39, 6.774, 18.905], [6.922, 7.783, 22.56], [1.671, 1.622, 20.918], [1.414, 10.202, 16.699], [1.744, 5.509, 19.095], [4.986, 0.605, 16.729], [8.658, 1.167, 20.881], [6.892, 6.031, 19.085], [10.423, 3.782, 24.136], [5.122, 6.579, 20.895], [8.671, 2.488, 24.508], [9.021, 9.036, 20.646], [1.672, 1.119, 23.03], [1.649, 6.692, 20.93], [5.172, 7.741, 24.516], [3.423, 3.781, 24.133], [4.227, 4.596, 17.427], [5.174, 1.118, 23.03], [9.174, 5.276, 17.336], [6.887, 0.827, 18.862], [4.674, 9.781, 14.268], [3.421, 2.53, 22.547], [6.827, 2.162, 20.373], [3.58, 9.485, 18.707], [1.676, 4.928, 24.567], [3.422, 0.003, 22.744], [8.672, 6.374, 23.047], [1.672, 2.488, 24.501], [0.256, 4.22, 19.705], [8.754, 10.346, 19.002], [8.673, 10.185, 24.564], [10.423, 5.258, 22.755], [3.25, 3.802, 15.883], [10.421, 9.038, 24.143], [5.586, 9.719, 18.186], [1.268, 2.792, 15.523], [5.172, 2.487, 24.502], [10.415, 2.534, 22.549], [10.304, 2.433, 20.43], [5.173, 4.927, 24.566], [8.848, 5.287, 19.276], [10.413, 7.785, 22.561], [8.67, 7.742, 24.522], [2.936, 1.738, 18.596], [6.921, 2.531, 22.548], [5.455, 3.5, 19.816], [8.672, 1.121, 23.033], [6.96, 7.683, 20.405], [5.175, 6.37, 23.044], [6.924, 3.78, 24.135], [5.385, 8.99, 20.238], [5.071, 1.261, 20.953], [8.606, 7.968, 16.151], [3.534, 8.14, 20.366], [3.422, 9.036, 24.139], [6.924, 5.256, 22.752], [1.674, 10.184, 24.561], [4.927, 5.285, 19.102], [5.171, 10.183, 24.562], [1.67, 7.742, 24.514], [8.674, 4.929, 24.568], [8.716, 1.347, 15.471], [3.513, 2.457, 20.335], [6.923, 9.036, 24.142], [8.774, 10.484, 16.93], [1.673, 6.371, 23.044], [6.923, 0.003, 22.747], [3.42, 7.781, 22.559], [8.349, 3.498, 19.966], [3.318, 1.897, 14.732], [6.877, 1.173, 14.838], [10.287, 0.139, 14.842], [9.282, 2.738, 16.683], [2.501, 7.804, 13.252], [0.684, 7.772, 15.429], [5.01, 0.974, 14.953], [5.931, 8.351, 16.746], [1.806, 0.09, 18.56], [2.81, 5.197, 14.649], [10.302, 9.078, 16.34], [5.91, 9.109, 12.918], [1.236, 1.413, 14.161], [1.525, 4.742, 17.199], [1.394, 6.33, 13.95], [7.394, 8.801, 18.791], [0.089, 8.023, 20.405], [9.657, 2.332, 13.792], [6.088, 5.173, 13.051], [5.21, 3.689, 15.104], [8.731, 6.53, 20.922], [3.104, 4.392, 20.027], [10.347, 4.265, 16.316], [7.542, 9.306, 11.892], [10.438, 1.127, 18.956], [1.618, 9.185, 20.343], [10.324, 5.158, 14.752]]}, "structure_after_r2SCAN": {"cell_angstrom": [10.5, 10.5, 30.0], "elements": "O Si Si Si O O O Si O O O Si Si O Si O Si Si Si O Si O O Si O O O Si Si O O O O O Si O O Si O O Si O O O O Si O O Si O O O O Si O Si O O O Si Si O O Si O O O O O O O O O O O O O O O Hf O O O Hf O O O Hf O O Hf O Hf O O O O Hf O O O Hf O O Hf O O Hf Hf Hf O O O Hf O Hf O O O O O Hf Hf Hf Hf O O O Hf Hf O O Hf O O O Hf Hf Hf O Hf O O O O O O O O O Nb O Zr O Nb Nb Nb O Zr O Nb O O O O O Nb O O O O", "tags": "001111000001101110010001101001100011101001111100110101001111100011011110122121111112121212212111211222211221211221212212121221111222122211212221111111111111111111111111111", "positions_angstrom": [[3.377, 3.662, 6.109], [4.443, 4.417, 7.093], [7.264, 6.78, 9.205], [6.442, 1.652, 11.308], [6.724, 5.858, 15.414], [0.385, 8.874, 12.121], [4.053, 10.207, 8.558], [3.452, 9.07, 7.555], [10.32, 10.194, 5.923], [0.429, 7.787, 7.206], [9.6, 4.135, 7.421], [2.02, 8.935, 12.385], [3.932, 10.018, 10.2], [0.727, 4.237, 5.466], [6.42, 4.537, 14.495], [7.083, 0.717, 10.064], [10.065, 8.462, 10.774], [1.226, 7.245, 8.554], [0.24, 4.218, 8.539], [7.79, 3.635, 14.375], [5.361, 7.169, 7.038], [0.87, 9.965, 8.378], [9.397, 2.346, 5.432], [7.122, 9.6, 10.294], [0.817, 1.519, 10.015], [4.699, 8.564, 6.651], [7.7, 2.41, 11.971], [9.644, 3.925, 5.834], [10.428, 0.563, 9.053], [5.723, 0.672, 12.404], [9.59, 9.998, 10.083], [4.219, 6.012, 6.97], [7.773, 5.666, 8.065], [6.551, 6.678, 6.046], [2.093, 1.929, 10.928], [5.424, 2.75, 10.645], [6.933, 6.018, 10.586], [0.819, 9.331, 6.878], [9.029, 4.591, 12.286], [2.749, 7.837, 8.393], [1.814, 3.294, 6.312], [7.831, 8.362, 9.44], [1.51, 2.046, 12.44], [2.202, 10.217, 13.371], [0.906, 5.625, 11.999], [5.731, 5.895, 11.686], [6.019, 4.172, 6.7], [0.948, 5.666, 8.651], [8.62, 3.228, 13.019], [5.44, 9.393, 10.53], [9.992, 1.498, 7.8], [10.47, 8.796, 18.196], [1.41, 1.772, 5.902], [4.237, 3.787, 10.21], [2.364, 9.515, 6.427], [7.235, 5.285, 6.556], [2.922, 9.055, 11.018], [2.731, 3.366, 10.631], [0.754, 7.96, 9.856], [10.006, 5.377, 11.268], [7.131, 7.444, 15.643], [4.112, 3.984, 8.618], [5.928, 7.349, 8.565], [10.37, 1.303, 6.218], [5.306, 7.382, 12.189], [10.075, 4.247, 10.028], [1.483, 3.366, 7.91], [3.366, 0.947, 10.713], [6.987, 8.188, 14.157], [9.367, 6.917, 10.963], [4.49, 5.205, 10.935], [8.346, 4.826, 5.439], [10.589, 6.414, 18.872], [3.513, 4.948, 22.558], [10.512, -0.303, 22.555], [3.479, 6.495, 18.73], [7.011, 7.476, 22.368], [1.761, 1.313, 20.724], [1.472, 10.038, 16.516], [1.839, 5.228, 18.935], [5.03, 0.386, 16.609], [8.742, 0.866, 20.687], [6.986, 5.739, 18.913], [10.512, 3.474, 23.944], [5.208, 6.286, 20.714], [8.761, 2.181, 24.316], [9.107, 8.744, 20.469], [1.762, 0.811, 22.838], [1.739, 6.398, 20.747], [5.261, 7.433, 24.324], [3.513, 3.473, 23.941], [4.3, 4.329, 17.283], [5.264, 0.81, 22.838], [9.246, 5.068, 17.161], [6.967, 0.553, 18.68], [4.734, 9.617, 14.151], [3.511, 2.222, 22.355], [6.912, 1.882, 20.19], [3.643, 9.217, 18.542], [1.766, 4.621, 24.375], [3.512, -0.305, 22.552], [8.762, 6.066, 22.855], [1.761, 2.18, 24.309], [0.344, 3.926, 19.504], [8.827, 10.07, 18.833], [8.762, 9.877, 24.372], [10.513, 4.95, 22.563], [3.305, 3.609, 15.729], [10.511, 8.73, 23.951], [5.65, 9.476, 18.032], [1.336, 2.566, 15.465], [5.262, 2.179, 24.31], [10.505, 2.226, 22.357], [10.389, 2.145, 20.24], [5.263, 4.62, 24.374], [8.938, 4.996, 19.102], [10.503, 7.477, 22.369], [8.759, 7.434, 24.33], [3.02, 1.49, 18.419], [7.011, 2.224, 22.356], [5.538, 3.208, 19.641], [8.762, 0.814, 22.841], [7.044, 7.389, 20.212], [5.264, 6.062, 22.852], [7.014, 3.473, 23.943], [5.462, 8.691, 20.06], [5.161, 0.961, 20.76], [8.683, 7.766, 15.99], [3.61, 7.852, 20.184], [3.512, 8.729, 23.947], [7.014, 4.949, 22.56], [1.763, 9.876, 24.369], [5.018, 5.001, 18.944], [5.261, 9.876, 24.37], [1.759, 7.434, 24.322], [8.764, 4.622, 24.376], [8.771, 1.166, 15.339], [3.61, 2.181, 20.161], [7.012, 8.728, 23.95], [8.845, 10.264, 16.768], [1.762, 6.063, 22.852], [7.013, -0.304, 22.555], [3.51, 7.474, 22.367], [8.447, 3.2, 19.779], [3.377, 1.728, 14.616], [6.932, 0.96, 14.733], [10.319, -0.052, 14.676], [9.338, 2.526, 16.576], [2.556, 7.653, 13.141], [0.762, 7.579, 15.29], [5.063, 0.818, 14.848], [6.001, 8.141, 16.583], [1.896, -0.154, 18.39], [2.904, 5.001, 14.484], [10.364, 8.878, 16.186], [5.992, 8.995, 12.841], [1.29, 1.209, 14.097], [1.595, 4.551, 17.022], [1.482, 6.158, 13.841], [7.474, 8.532, 18.622], [0.172, 7.736, 20.229], [9.71, 2.185, 13.689], [6.151, 5.036, 12.968], [5.275, 3.484, 14.967], [8.825, 6.236, 20.736], [3.198, 4.112, 19.867], [10.413, 4.05, 16.156], [7.622, 9.268, 11.812], [10.515, 0.848, 18.774], [1.691, 8.895, 20.175], [10.418, 4.946, 14.598]]}, "run_times": ["melt and quench of 2 cells with the learned potential PET-MAD, 64 runs (171 atoms): 4,089 to 6,558 s each on 4 vCPUs (AMD EPYC).", "r²SCAN relaxation, 128 runs (171 atoms): 105 to 1,025 s each on 16 vCPUs (AMD EPYC, Intel Xeon).", "HSE06 single point, 4 runs (171 atoms): 503 to 756 s each on 16 vCPUs (AMD EPYC)."]}